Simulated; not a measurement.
{"formula": "Cu2CoSnS4", "space_group": "I-42m", "property": "the optical frequencies, with the atoms that move in each", "method": {"name": "lattice dynamics at Γ, starting from the crystal as relaxed in HSE06+D3", "program": "our DFT code", "run_in": "HSE06+D3", "as_run": ["Our DFT code calculated the vibrations at Γ by perturbation theory in HSE06+D3, for the relaxed crystal, in its magnetic order and averaged over that order's domains. The force constants come from a coarser k-mesh than usual, on which soft polar vibrations come out too soft."], "in_general": "The harmonic frequencies at the zone centre of the primitive cell are calculated in the ground state's own method and magnetic order, for a metal or an insulator. They leave out the longitudinal shift, anharmonicity and the rest of the zone, so they can't show that a crystal is stable. Against 15 or more crystals' measurements, r²SCAN's and HSE06's highest frequency was typically 2 or 3% off, more if soft. Our DFT code gives the force constants, or VASP the forces on displaced atoms, from which our own scripts take them. The scripts impose the crystal's symmetry and the acoustic sum rule, and find the modes."}, "caution": "Some of these results are doubtful; see the notes after them.", "structure": {"cell": {"a": 5.344, "c": 10.703}, "sites": [["Cu", "4d", 0, 0.5, 0.25], ["Co", "2a", 0, 0, 0], ["Sn", "2b", 0, 0, 0.5], ["S", "8i", 0.2414, 0.2414, 0.1304]], "relaxed_in": "HSE06+D3", "starting_structure": "a measured one from the Crystallography Open Database"}, "values": {"lowest_optical_vibration_at_Γ_in_cm⁻¹": 79, "highest_vibration_at_Γ_without_the_longitudinal_shift_in_cm⁻¹": 375}, "notes_on_the_results": {"notes": ["Our DFT code calculated the vibrations at Γ by perturbation theory in HSE06+D3, for the relaxed crystal, in its magnetic order and averaged over that order's domains. The force constants come from a coarser k-mesh than usual, on which soft polar vibrations come out too soft.", "Optical vibrations at Γ in cm⁻¹, each with the element that has the largest share of its kinetic energy: 79 (×2, 47% Cu), 86 (89% Cu), 108 (×2, 63% Cu), 111 (44% Sn), 166 (69% Cu), 180 (×2, 38% Co), 268 (×2, 74% S), 290 (100% S), 314 (100% S), 322 (89% S), 324 (×2, 75% S), 337 (59% S), 346 (100% S), 362 (×2, 82% S), 375 (84% S). In a polar crystal these are the transverse frequencies.", "Each element's frequency in cm⁻¹, if one of its atoms moved in every primitive cell, all in step, with the other atoms held, as a root mean square over sites and directions: Cu 142, Co 209, Sn 181 and S 299. The root mean square of all the frequencies at Γ, with the three acoustic ones as zero, is 244 cm⁻¹."], "on_the_method": {"caveats": ["D3's coefficients change steeply with this crystal's size, which may have given it a false cell, energy, modulus or magnetic order."]}}, "run_times": {"this_calculation": ["Our DFT code, HSE06+D3 DFPT Γ-point phonons with their ground state (16 atoms, 15 k-points, spin-polarised): 3.6 h on 32 vCPUs (Intel Xeon)."]}}